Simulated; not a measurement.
{"formula": "ScCu2Zn2", "space_group": "P2_1/m", "property": "relaxed structure and formation energy", "method": {"name": "r²SCAN", "program": "dft", "known_error": "On alloys and other crystals with few anions or none in our tests, it missed measured formation enthalpies by 0.05 eV per atom and volumes by 1.5% on average. Its competing phases and elements may have used any of our builds. Put on one zero, their energies agreed within 0.13 meV per atom in nine of ten, but about one magnetic run in fifty ended in another state."}, "notes": ["DFT took every step of the relaxation. No distortion of lower symmetry was looked for, except any that an order of spins or orbitals brings, so the crystal may be unstable against one.", "The hull is built from a list of measured and predicted phases of these elements, in the same method. Most of those were relaxed by a learned potential and then loosely by DFT, which in a few left the potential's cell as it was.", "In our tests the cohesive energies of 22 transition metals missed by 0.4 eV per atom on average, and a compound carries its elements' errors in proportion.", "The states at the Fermi level are averaged over about 0.1 eV.", "A label such as Cu1 counts that element's sites, in the structure's order.", "The formation energy is relative to hcp Sc (ferromagnetic in r²SCAN, unlike the real metal; the moments lower that metal by about 40 meV per Sc atom), fcc Cu and hcp Zn.", "Our list of phases has no other structure of this formula, so none was compared."], "caution": "Some of these results are doubtful; see the notes after them.", "structure": {"cell": {"a": 4.673, "b": 4.258, "c": 7.904, "beta": 103.45}, "sites": [["Sc", "2e", 0.1932, 0.25, 0.2637], ["Cu", "2e", 0.0905, 0.25, 0.9142], ["Cu", "2e", 0.681, 0.25, 0.5279], ["Zn", "2e", 0.2302, 0.25, 0.637], ["Zn", "2e", 0.6189, 0.25, 0.9702]], "relaxed_in": "r²SCAN", "before_relaxation": {"source": "a calculated one from the Alexandria database", "space_group": "P2_1/m", "cell": {"a": 4.77, "b": 4.308, "c": 7.967, "beta": 103.95}, "sites": [["Sc", "2e", 0.1849, 0.25, 0.2648], ["Cu", "2e", 0.0896, 0.25, 0.9161], ["Cu", "2e", 0.6756, 0.25, 0.5296], ["Zn", "2e", 0.2256, 0.25, 0.6365], ["Zn", "2e", 0.6167, 0.25, 0.9669]]}}, "values": {"formation_energy_eV_per_atom": -0.213, "energy_above_hull_meV_per_atom": 78, "cohesive_energy_eV_per_atom": 3.17, "band_gap_eV": 0.0, "states_at_fermi_level_per_eV_per_atom": 0.36, "unenhanced_sommerfeld_coefficient_mJ_per_K2_per_mol_of_atoms": 0.86, "density_g_per_cm3": 6.57, "volume_Å3_per_atom": 15.3, "magnetic_order": "none", "dimensions_of_bonding": 3, "is_polar": false, "nearest_neighbours_Å": {"Cu–Zn": 2.35, "Sc–Cu": 2.67}, "neighbours": {"Sc": "6 Cu at 2.67 to 2.72 Å and 9 Zn at 2.92 to 3.39 Å", "Cu1": "5 Zn at 2.35 to 2.58 Å, 3 Sc (1 at 2.69 and 2 at 2.72 Å) and 2 Cu at 2.76 Å", "Cu2": "4 Zn (1 at 2.45, 1 at 2.51 and 2 at 2.58 Å), 3 Sc (2 at 2.67 and 1 at 2.71 Å) and 2 Cu at 2.69 Å", "Zn1": "5 Cu at 2.43 to 2.58 Å, 1 Zn at 2.83 Å and 3 Sc (1 at 2.92 and 2 at 3.13 Å)", "Zn2": "4 Cu (1 at 2.35, 1 at 2.41 and 2 at 2.58 Å), 3 Zn (2 at 2.50 and 1 at 2.83 Å) and 4 Sc (2 at 3.08, 1 at 3.11 and 1 at 3.39 Å)"}, "lowest_mixture_of_other_formulas": [{"formula": "Sc2Cu7Zn3", "space_group": "Cm", "share_of_atoms": 0.549, "formation_energy_eV_per_atom": -0.251, "structure_is_from": "our own calculations"}, {"formula": "Sc6Cu7Zn16", "space_group": "Fm-3m", "share_of_atoms": 0.331, "formation_energy_eV_per_atom": -0.318, "structure_is_by_analogy": true}, {"formula": "ScZn2", "space_group": "P6/mmm", "share_of_atoms": 0.12, "formation_energy_eV_per_atom": -0.407, "structure_is_by_analogy": true}], "energy_above_that_mixture_meV_per_atom": 78, "lower_form_from_a_second_start": {"space_group": "P2_1/m", "cell": {"a": 4.665, "b": 4.348, "c": 7.387, "beta": 100.85}, "sites": [["Sc", "2e", 0.2202, 0.25, 0.2611], ["Cu", "2e", 0.0957, 0.25, 0.8879], ["Cu", "2e", 0.8379, 0.25, 0.5164], ["Zn", "2e", 0.372, 0.25, 0.6433], ["Zn", "2e", 0.6419, 0.25, 0.9976]]}}, "notes_on_the_results": {"notes": ["Started from a learned potential's guess instead, DFT relaxes the crystal into another form, with space group P2_1/m and 14.72 Å³ per atom, which is 16 meV per atom lower, and which the energy above the hull doesn't count.", "Neighbours in that form: Sc has 7 Cu at 2.71 to 3.13 Å and 7 Zn at 2.78 to 3.04 Å. Cu1 has 5 Zn at 2.40 to 2.56 Å, 3 Sc (1 at 2.71 and 2 at 2.74 Å) and 1 Cu at 2.78 Å. Cu2 has 4 Zn (1 at 2.49, 1 at 2.52 and 2 at 2.58 Å), 3 Cu (2 at 2.69 and 1 at 2.78 Å) and 4 Sc (2 at 2.77, 1 at 2.83 and 1 at 3.13 Å). Zn1 has 5 Cu at 2.41 to 2.58 Å, 1 Zn at 2.68 Å and 3 Sc (1 at 2.78 and 2 at 2.89 Å). Zn2 has 4 Cu (1 at 2.40, 1 at 2.52 and 2 at 2.56 Å), 3 Zn (2 at 2.55 and 1 at 2.68 Å) and 4 Sc (1 at 3.01, 1 at 3.02 and 2 at 3.04 Å).", "The other values and the later notes are of the crystal, and not of that form.", "No lower state came from starting with parallel or opposed spins."]}, "run_times": {"relaxation_and_ground_state": ["The learned potential PET-MAD, first guess at the structure, which DFT may not use (10 atoms): 20 s on 4 vCPUs (AMD EPYC).", "r²SCAN single point, 8 runs (10 atoms): from 9 s (224 k-points, light settings) to 12 s (72 k-points, spin-polarised) on 4 vCPUs (AMD EPYC), summing to 80 s.", "r²SCAN single point, 18 runs: from 6 s (10 atoms, 216 k-points, spin-polarised, light settings) to 33 s (20 atoms, 108 k-points, spin-polarised, light settings) on 16 vCPUs, summing to 5.4 min.", "r²SCAN relaxation, 5 runs (10 atoms): from 6 s (100 k-points, 5 steps) to 38 s (600 k-points, 4 steps) on 16 vCPUs (Intel Xeon), summing to 2.2 min.", "r²SCAN single point with band energies (10 atoms, 280 k-points, bands at 407 k-points): 16 s on 16 vCPUs (Intel Xeon).", "Together these used 2.2 vCPU-hours."]}}